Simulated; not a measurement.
{"formula": "La6YGa2", "space_group": "C2/m", "property": "Bader charges", "method": {"name": "r²SCAN, with Bader's analysis of the density", "program": "our DFT code", "known_error": "In our tests on over 100 crystals, our DFT code's and VASP's mean charges of an element differed by 0.01 e in the median, and by about 0.3 e at most, in perchlorates, where our DFT code's match a calculation with all the electrons."}, "notes": ["Sites are numbered by element in the order of the structure's list, and are given only where an element's atoms differ by 0.05 e or more.", "A Bader charge is not an oxidation state: in a salt it's usually smaller, and in an alloy it also counts how the atoms share the space.", "Our own script averages the atoms' charges, and gives any maximum of the density on a bond between two like atoms of a non-metal or metalloid to those atoms.", "The remaining notes are on the crystal's structure and ground state.", "r²SCAN can give a metal moments that are too large, or that the real one lacks, and can choose the wrong order."], "caution": "Some of these results are doubtful; see the notes after them.", "values": {"mean_charges_e": null}, "structure": {"cell": {"a": 13.233, "b": 3.819, "c": 12.177, "beta": 109.03}, "sites": [["La", "4i", 0.0349, 0, 0.3256], ["La", "4i", 0.3025, 0, 0.3949], ["La", "4i", 0.3151, 0, 0.1243], ["Y", "2a", 0, 0, 0], ["Ga", "4i", 0.3593, 0, 0.8193]], "relaxed_in": "r²SCAN", "starting_structure": "a calculated one from the Alexandria database"}, "ground_state": {"method": "r²SCAN", "program": "our DFT code", "energy_above_hull_meV_per_atom": 48, "magnetic_order": "antiferromagnetic"}, "notes_on_the_results": {"notes": ["A run for this analysis departs from the ground state's: a moment differs by 0.25 μB. So one of the two isn't converged, or they are in different states. For that reason its figures, which follow, don't count as the crystal's values.", "Bader charges, in e, as each element's mean: La +0.37, Y +1.22 and Ga −1.71.", "Where an element's atoms differ, their charges by site are: La1 +0.40, La2 +0.30 and La3 +0.40.", "The atoms' regions have mean volumes, in Å³, of: La 33.8, Y 21.5 and Ga 33.2."]}, "run_times": {"this_property": ["Our DFT code, r²SCAN single point with Bader charges, 2 runs (18 atoms, 160 k-points, spin-polarised): 6.2 to 6.7 min each on 16 vCPUs."]}}